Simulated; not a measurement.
{"formula": "Bi2WO6", "space_group": "Pca2_1", "property": "the band gap in LAK, TASK, mTASK or HLE17, semilocal stand-ins for a hybrid", "method": {"name": "a meta-GGA made for gaps, starting from the crystal as relaxed in r²SCAN", "program": "VASP 6.6.1", "settings": {"functional": "HLE17"}, "run_in": "HLE17", "in_general": "Each meta-GGA is self-consistent on the ground state's structure and magnetic order, without spin–orbit coupling. Against measured gaps, our mean signed errors for s–p semiconductors and for insulators over 4.5 eV were: TASK +0.1 and −0.5 eV, mTASK +0.4 and +0.5, LAK −0.2 and −2.4, HLE17 −0.3 and −1.7, and r²SCAN −0.6 and −2.5. All were low for oxides with empty d shells, and TASK averaged −0.7 in oxides and fluorides. VASP gives the levels, and our own scripts find the band edges. Any check in GPAW calls Libxc through a wrapper of our own for LAK and HLE17, and makes some of its PAW files afresh.", "caveats": ["HLE17's authors scaled its exchange and correlation empirically, partly to match semiconductors' measured band gaps, and this crystal may have been among those used."]}, "values": {"band_gap_in_HLE17_in_eV": 2.3, "excess_of_the_least_direct_gap_over_the_band_gap_in_HLE17_in_eV": 0}, "structure": {"cell": {"a": 5.48, "b": 16.569, "c": 5.5}, "sites": [["Bi", "4a", 0.0228, 0.0768, 0], ["Bi", "4a", 0.0242, 0.5768, 0.4917], ["W", "4a", -0.0042, 0.7503, 0.0297], ["O", "4a", 0.0701, 0.1422, 0.6092], ["O", "4a", 0.0755, 0.643, 0.0977], ["O", "4a", 0.2149, 0.7694, 0.7952], ["O", "4a", 0.2283, 0.2688, 0.8498], ["O", "4a", 0.2356, 1.0003, 0.2863], ["O", "4a", 0.2352, 0.5005, 0.7766]], "relaxed_in": "r²SCAN", "starting_structure": "a measured one from the Crystallography Open Database"}, "notes_on_the_results": {"notes": ["Band gap in HLE17, by VASP, on the structure that r²SCAN gave: 2.30 eV, direct, at Γ.", "Band gap in r²SCAN itself, by our DFT code in the ground state: 2.57 eV, direct, at Γ."]}, "run_times": {"this_calculation": ["VASP, HLE17 ground state and band-edge search (36 atoms, 18 k-points): 26 min on 16 vCPUs (Intel Xeon)."]}}